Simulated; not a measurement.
{"formula": "Sn2P2O7", "space_group": "P-1", "property": "Mössbauer parameters", "of": {"nucleus": "119Sn"}, "method": {"name": "r²SCAN+rVV10", "program": "dft", "known_error": "In our tests its isomer shifts missed 27 measured ones by 0.12 mm/s on average, and its splittings were typically a quarter off, and too large for tin(II)."}, "notes": ["The parameters are for atoms at rest. Velocities are for the γ ray of 23.87 keV. The splitting has the sign of eQVzz, for the excited level's tabulated quadrupole moment Q of −132 mb (Stone, IAEA, INDC(NDS)-0833, 2021). A site's number counts its element's sites in the structure's order.", "The isomer shift is against CaSnO₃ or SnO₂, from the density at the nucleus by a straight line that is fitted to the measured shifts of 27 sites. How well it ranks similar crystals hasn't been tested.", "Spin–orbit coupling is left out, which can move the gradients at and beside Sn. In our tests it moved some heavy elements' by next to nothing, and Bi's in Bi₂Se₃ by over half.", "The remaining notes are on the crystal's structure and ground state.", "A crystal with this formula and space group has been made, but this one began from another, predicted structure, and needn't have the same arrangement of atoms.", "The gap in r²SCAN+rVV10 is typically 20 to 30% too narrow, by our tests."], "structure": {"cell": {"a": 7.007, "b": 7.091, "c": 8.328, "alpha": 98.64, "beta": 106.34, "gamma": 116.31}, "sites": [["Sn", "2i", 0.0472, 0.1941, 0.3351], ["Sn", "2i", 0.3293, 0.62, 0.8733], ["P", "2i", 0.1534, 0.8403, 0.1614], ["P", "2i", 0.4639, 0.6895, 0.3153], ["O", "2i", 0.0403, 0.2945, 0.7819], ["O", "2i", 0.1199, 0.7284, 0.9772], ["O", "2i", 0.1953, 0.0742, 0.1864], ["O", "2i", 0.3035, 0.5249, 0.3796], ["O", "2i", 0.2861, 0.1822, 0.5566], ["O", "2i", 0.3907, 0.8723, 0.2953], ["O", "2i", 0.4447, 0.5843, 0.1306]], "relaxed_in": "r²SCAN+rVV10", "starting_structure": "a calculated one from the Alexandria database"}, "values": {"sites": {"Sn1": {"isomer_shift_mm_per_s": 3.28, "quadrupole_splitting_mm_per_s": 2.1, "Vzz_1e21_V_per_m2": -25.3, "asymmetry": 0.11, "Vzz_axis": "at 60° to its shortest bond (to O)"}, "Sn2": {"isomer_shift_mm_per_s": 3.4, "quadrupole_splitting_mm_per_s": 1.89, "Vzz_1e21_V_per_m2": -22.8, "asymmetry": 0.13, "Vzz_axis": "at 47° to its shortest bond (to O)"}}, "mean_isomer_shift_mm_per_s": 3.34}, "ground_state": {"method": "r²SCAN+rVV10", "program": "dft", "energy_above_hull_meV_per_atom": 9, "magnetic_order": "none"}, "notes_on_the_results": {"notes": ["By Löwdin's projections, Sn1's valence shell holds 1.72 s and 1.27 p electrons, of which the p orbital along the axis of Vzz holds 0.61 electrons, and the two across it 0.33 each on average; Sn2's valence shell holds 1.75 s and 1.26 p electrons, of which the p orbital along the axis of Vzz holds 0.59 electrons, and the two across it 0.34 each on average. These counts move charge from anions to cations, so they compare only between sites with like neighbours, and to about 0.03 electron. In our tests such counts followed large changes of a gradient, but not always those of about 10%. In a few test crystals an s electron was worth about +3.6 mm/s of shift, and a p electron −0.4.", "The remaining notes are on the crystal's structure and ground state.", "The crystal lies 9 meV per atom above another structure of this formula, a measured one (COD 4000542) in space group P-1 too but with its atoms arranged differently."]}, "run_times": {"this_property": ["r²SCAN+rVV10 single point with electric field gradients (22 atoms, 120 k-points): 20 s on 16 vCPUs (AMD EPYC).", "r²SCAN+rVV10 single point (22 atoms, 120 k-points): 20 s on 16 vCPUs (AMD EPYC).", "Together these used 11 vCPU-minutes."]}}